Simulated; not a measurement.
{"formula": "Ge2SeS3", "space_group": "Cm", "property": "surface energy and band edges", "of": {"face": "(1 0 -1)", "terminations": ["Se, with S at 0.15 Å beneath it as cut", "2 S, with 2 Ge at 1.25 Å beneath it as cut"]}, "method": {"name": "r²SCAN+rVV10 on a slab", "program": "dft"}, "notes": ["The cut breaks no bond between nearest neighbours.", "The slab's two sides differ, so its energy and stress are their means, and any pair of numbers is in the order of the terminations.", "The slab is bare and stoichiometric. A learned potential (PET-OMat) chose its cut.", "The remaining notes are on the crystal's structure and ground state.", "The gap in r²SCAN+rVV10 is typically 20 to 30% too narrow, by our tests."], "caution": "Some of these results are doubtful; see the notes after them.", "structure": {"cell": {"a": 10.684, "b": 5.924, "c": 6.087, "beta": 123.72}, "sites": [["Ge", "4b", 0, 0.2481, 0], ["Se", "2a", 0.367, 0, 0.6424], ["S", "2a", 0.1325, 0, 0.9321], ["S", "2a", 0.6237, 0, 0.3258], ["S", "2a", 0.8732, 0, 0.0813]], "relaxed_in": "r²SCAN+rVV10", "starting_structure": "a calculated one from the Open Quantum Materials Database", "slab": {"atoms": 42, "thickness_A": 21.3, "surface_cell": {"a": 5.92, "b": 8.89, "gamma": 90.0}}}, "values": {"mean_surface_energy_J_per_m2": null, "ionisation_energy_eV": null, "electron_affinity_eV": null}, "ground_state": {"method": "r²SCAN+rVV10", "program": "dft", "energy_above_hull_meV_per_atom": 42, "magnetic_order": "none"}, "notes_on_the_results": {"notes": ["As cut, the slab has an electric field inside, from a polar cut or from charge that passes between its sides, and it wasn't relaxed. Another termination of this face needn't have one. Such a field tilts a slab's levels, and makes its energy depend on its thickness. So its figures are unreliable, and none is given as a value."], "on_the_method": {"known_error": "None applies, since it gives no value."}}, "run_times": {"this_property": ["The learned potential PET-OMat, first guess at the structure, which DFT may not use (6 atoms): 7 s on 4 vCPUs (Intel Xeon).", "The learned potential PET-OMat, screening and relaxations of candidate slabs, 5 runs (at most 128 atoms): from 38 s (1 face) to 2.4 min (13 faces) on 16 vCPUs, summing to 5.8 min.", "r²SCAN+rVV10 single point, 9 runs (cell with vacuum): from 17 s (24 atoms, 16 k-points) to 30 s (42 atoms, 12 k-points) on 16 vCPUs (AMD EPYC), summing to 3.6 min.", "r²SCAN+rVV10 single point, 7 runs: from 11 s (6 atoms, 96 k-points) to 28 s (18 atoms, 16 k-points, cell with vacuum) on 4 vCPUs (AMD EPYC), summing to 1.9 min.", "r²SCAN+rVV10 relaxation in a fixed cell, 4 runs (9 k-points, cell with vacuum): from 17 s (18 atoms, 5 steps) to 44 s (42 atoms, 5 steps) on 16 vCPUs (AMD EPYC), summing to 2.0 min.", "r²SCAN+rVV10 single point with band energies, 2 runs (cell with vacuum): 49 s (42 atoms, 8 k-points, bands at 18 k-points) and 51 s (30 atoms, 16 k-points, bands at 26 k-points) on 16 vCPUs (AMD EPYC).", "r²SCAN+rVV10 single point with band energies, 2 runs (6 atoms, bands at 1 k-point): 8 s (48 k-points) and 10 s (60 k-points) on 4 vCPUs (AMD EPYC).", "HSE06 single point with band energies (6 atoms, 60 k-points, bands at 3 k-points): 19 s on 16 vCPUs (AMD EPYC).", "HSE06 single point, 2 runs (9 k-points, cell with vacuum): 3.0 min (18 atoms) and 24 min (30 atoms) on 16 vCPUs (AMD EPYC).", "Together these used 11 vCPU-hours.", "These runs were for 5 cuts of its faces together."]}}